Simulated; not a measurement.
{"title": "A matched pair for the selective deposition of HfO₂: HfCpCl₃, with no inhibitor, on oxidised Mo and on SiO₂", "precursor": "HfCpCl₃ [trichloro(cyclopentadienyl)hafnium]", "series": ["Selective deposition: HfCpCl₃ [trichloro(cyclopentadienyl)hafnium], with no inhibitor, on two surfaces. The first is each member in turn, and the second is amorphous SiO₂ with 4.1 OH per nm²", "Selective deposition: each precursor, with no inhibitor, on two surfaces. The first is amorphous MoO₃ with 4.1 OH per nm² (a model of molybdenum's native oxide), and the second is amorphous SiO₂ with 4.1 OH per nm²"], "method": "Plane-wave PAW DFT, on periodic slabs. Learned potentials quenched any glass and proposed the poses and paths, and r²SCAN+rVV10 refined the lowest, so it gives the structures, bond lengths and charges. The other functionals' energies are single points on those structures, with hybrids only where the slab has a gap. A lower pose or path may exist, and only a few sorts of first reaction were searched.", "known_errors": "Such calculations failed our test of whether they predict a measured selectivity. A kinetic rule, which we fixed beforehand, turned their energies into a call of growth on one surface, on the other, or with no selectivity. It was right for 22 of 50 published cases (44%), where always saying “no selectivity” is right for 25. Of the 25 selective cases it got 6 and had 3 backwards, and it called 9 of the other 25 selective. Where all the functionals agreed it was right for 19 of 38. On 24 further cases it got 11, as does that same guess. This tests the slabs, the energies and that rule together, and says nothing of any one energy's accuracy. The simpler comparisons of rates that are given here weren't tested themselves, and neither they nor the methods' agreement should be read as a forecast of whether or where a film grows. Each surface is one small, ideal patch, which is taken to stay as it is. A rate is that of the most reactive site that was found, however scarce, so a face with few such sites can seem as reactive as one with many. Steps, grain boundaries, dirt, later reactions, the precursor's decomposition in the gas and the growth of nuclei are left out, so a ratio of first steps' rates isn't a film's selectivity. This method's transition states missed our check against measurements: r²SCAN+rVV10 put 18 of 19, mostly of small molecules on silicon and metals, lower against the gas than experiments do, and was off by 0.38 eV on average (76% of their mean size, or 3.7 decades in a rate at 250 °C), and rev-vdW-DF2 by 0.30 eV (59%). A second check judged r²SCAN+rVV10's mean errors by pass marks that we fixed beforehand. Its measurements are mostly of small molecules, and its desorptions mostly of weakly bound ones, near 200 K. The 55 free-energy barriers to desorption from metals were 22% off, mostly too high, which passes, but is no better than guessing one value for all (rev-vdW-DF2 was 30% off, mostly too low, and misses). Without Au and Ag r²SCAN+rVV10's error is 32%, which would miss. The 31 on bare oxides and graphite were 18% off, which passes (rev-vdW-DF2 was 29% off, and misses). The 20 prefactors of desorption were 1.5 decades off, mostly too high, which only just passes, but is no better than guessing one value for all. The 16 free-energy barriers to a first reaction on metals were 26% off, mostly too low, which misses (rev-vdW-DF2 was 26% off, mostly too low, and misses). The 14 free-energy barriers to a layer's decomposition on metals were 51% off, mostly too high, which misses, and is no better than guessing one value for all (rev-vdW-DF2 was 50% off, and misses). The worst was four times too high, in a perfect layer that left its fragments no free site, and 3 more layers gave no value. The 10 chances that a precursor reacts at a collision were 4.2 decades off, too high in 8, which misses, and is no better than guessing one value for all (rev-vdW-DF2 was 4.0 decades off, too high in 8, and misses). About half of those references are our estimates from the dose that saturates a face, whereas the calculation is for its best site. The 12 chances that H₂ or CH₄ reacts at a collision with a metal were 1.6 decades off, too high in 12, which passes (rev-vdW-DF2 was 1.0 decades off, too high in 10, and passes). The 43 full layers' densities were 27% off, which misses. On metals the outcome was right for 42 of 43 molecules that react on heating, and 18 of 27 that leave whole, which misses. Another 5 of its slowest cases hadn't ended. No rate was checked for a precursor of Mo, Ru or Hf, on a native oxide, or for any precursor on a layer. The SiO₂ slab isn't in its lowest form. The values here count from the slab as it was prepared, unless they say otherwise.", "definitions": "Energies are electronic ones, in eV, with no zero-point term. A binding energy, a top and a reaction energy count from the surface and the molecule apart, and are negative where they lie lower. A reaction's top is its highest saddle, or what stands in for one, and its products may lie higher still. Its barrier is that top above the whole molecule's bound state, as it's given. No barrier was searched between that state and the gas or a path's start, so the desorption barrier is taken as the binding's size. A reaction's values are those of the site where its path was followed, and its product may lie lower at another. A table of the fastest reaction's rates takes each method's own fastest at each temperature. A star marks what is bound to the surface, and ·H a molecule or ligand that has taken up a hydrogen.", "rates": {"about": "Rates are by transition-state theory, from each named method's energies on r²SCAN+rVV10's structures, with a value for each temperature. The spread is the range of the methods' logarithms. rev-vdW-DF2 and optB88-vdW are close kin, so their agreement shows little. Gases are ideal, with their translation, rigid rotation, symmetry number and spin. Calculated vibrations are r²SCAN+rVV10's harmonic ones, of the whole molecule and of the surface's light atoms that it engages. A small imaginary one counts as real, and any under 50 cm⁻¹ is raised to that. Estimated vibrations come from a rule of ours, which turns a gas's rigid motions into soft vibrations and is fitted to calculated ones, so their prefactors are only typical ones. On 919 calculated states, most of them outside that fit, it misses the free energy's thermal part by 12% on average (about 13-fold in a rate at 280 °C), and by far more with bulky ligands, so it's shifted to match a like calculated state where there is one. Every site is taken to cover 0.2 nm², to match the calculated one, to ignore its neighbours and to trap each molecule that strikes it while it's empty. Desorption follows from that by detailed balance. “At once” marks a constant over kT/h, about 10¹³ s⁻¹, where this theory fails and no spread is given. A reaction's rate is how fast an unreacted site is converted for good, if that were its only reaction. A product can fall back until its by-product leaves, or until a further step uses it up, which is assumed to take a second. Only the time that a site spends unreacted is counted, so a rate can exceed that step's. The rate includes the wait for a molecule, so it can't exceed the collisions, and methods that all reach that limit may still differ on the barrier. Tunnelling, other conformers and a weakly bound molecule's free gliding are left out, so the spread isn't the whole error. These are single steps on an ideal face, and not rates of growth.", "celsius": [150, 250, 350], "pressures_Pa": {"precursor": 10}}, "surfaces": {"oxidised Mo": {"is": "amorphous MoO₃ with 4.1 OH per nm² (a model of molybdenum's native oxide)", "note": "This is one patch of 1.5 nm² of one glass, whose sites differ from each other and from other patches'. It has a hollow about 5 Å deep. All of its Mo is Mo(VI), where a real native oxide has lower oxides and the metal beneath it, which can take or give electrons.", "slab's_band_edges_from_the_vacuum_eV": {"r²SCAN+rVV10": {"highest_filled": -8.36, "lowest_empty": -6.07}, "HSE06-D3(BJ)": {"highest_filled": -9.15, "lowest_empty": -5.84}}}, "SiO₂": {"is": "amorphous SiO₂ with 4.1 OH per nm²", "note": "This is one patch of 1.5 nm² of one glass, whose sites differ from each other and from other patches'. It has strained small rings, and hollows about 5 Å deep.", "slab's_band_edges_from_the_vacuum_eV": {"r²SCAN+rVV10": {"highest_filled": -8.15, "lowest_empty": -1.93}, "HSE06-D3(BJ)": {"highest_filled": -9.09, "lowest_empty": -1.75}}}}, "precursor_on_the_clean_surfaces": {"oxidised Mo": {"cell": "1.46 nm², 105 atoms before the gas, 1×1 k-points and 540 eV", "doubts": ["Some of these results are doubtful; see the notes after them."], "whole_molecule": {"held_by": "1 bond between its Hf and the face's O and 2 hydrogen bonds between its Cl and the face's H", "shortest_distances_Å": {"its Hf to the face's O": 2.19, "its Cl to the face's H": 2.13}, "its_most_stretched_bond": "Hf–Cl, by 9%", "bader_charge_of_the_bound_molecule_e": 0.11, "binding_energy_eV": {"r²SCAN+rVV10": -1.13, "rev-vdW-DF2": -0.95, "optB88-vdW": -1.21, "HSE06-D3(BJ)": -0.88, "spread": "0.33 eV (29%)"}, "vibrations": "calculated", "desorption": {"log10_prefactor_per_second_at_250_C": 18.2, "log10_rate_constant_per_second": {"r²SCAN+rVV10": [6.0, 8.4, 9.9], "rev-vdW-DF2": [8.2, 10.2, 11.4], "optB88-vdW": [5.1, 7.6, 9.3], "HSE06-D3(BJ)": [9.0, 10.8, 12.0], "spread": [3.9, 3.2, 2.7]}}}, "fastest_reaction_by_r²SCAN+rVV10_at_250_C": {"equation": "O–H* + HfCpCl₃ → O–Hf(C₅H₅)Cl₂* + HCl", "sort": "exchange of its Cl with the face's O–H", "lengths_at_its_top_Å": {"O–H, parting": 1.85, "H–Cl, forming": 1.31, "Hf–O, forming": 2.26}, "barrier_eV": {"r²SCAN+rVV10": 0.6, "rev-vdW-DF2": 0.55, "optB88-vdW": 0.59, "HSE06-D3(BJ)": 0.48, "spread": "0.12 eV (20%)"}, "top_eV": {"r²SCAN+rVV10": -0.53, "rev-vdW-DF2": -0.4, "optB88-vdW": -0.61, "HSE06-D3(BJ)": -0.4, "spread": "0.21 eV (40%)"}, "desorption_barrier_of_the_by_product_eV": {"r²SCAN+rVV10": 0.61, "rev-vdW-DF2": 0.52, "optB88-vdW": 0.6, "HSE06-D3(BJ)": 0.57, "spread": "0.09 eV (15%)"}, "vibrations": "calculated", "log10_prefactor_per_second_at_250_C": 12.4}, "log10_rate_of_the_fastest_reaction_per_site_per_second": {"r²SCAN+rVV10": [1.7, 1.6, 1.5], "rev-vdW-DF2": [1.2, 1.1, 0.9], "optB88-vdW": [2.8, 2.5, 2.3], "HSE06-D3(BJ)": [0.6, 0.7, 0.7], "spread": [2.2, 1.8, 1.6]}, "other_reactions": [{"equation": "HfCpCl₃ → Hf(C₅H₅)Cl₂* + Cl*", "doubts": ["Some of these results are doubtful; see the notes after them."], "r²SCAN+rVV10": {"top_eV": -0.56, "reaction_energy_eV": -1.01}, "notes_on_the_results": {"doubts": ["Its top is a constrained structure, and no saddle.", "At 250 °C its product mostly falls back."]}}, {"equation": "O–H* + HfCpCl₃ → O–HfCl₃* + CpH", "r²SCAN+rVV10": {"top_eV": 0.36, "the_same_with_the_product_settled_to_a_lower_form_which_the_rates_do_not_use_eV": -0.37}}], "notes_on_the_results": {"doubts": ["D3's coefficients for Mo switch near these structures, by a step of about 0.18 eV for each such atom, so HSE06-D3(BJ)'s values are less sure."]}}, "SiO₂": {"cell": "1.45 nm², 101 atoms before the gas, 1×1 k-points and 540 eV", "whole_molecule": {"held_by": "2 bonds between its Hf and the face's O and 3 hydrogen bonds between its Cl and the face's H", "shortest_distances_Å": {"its Hf to the face's O": 2.35, "its Cl to the face's H": 2.23}, "its_most_stretched_bond": "Hf–Cl, by 6%", "bader_charge_of_the_bound_molecule_e": -0.01, "binding_energy_eV": {"r²SCAN+rVV10": -1.14, "rev-vdW-DF2": -0.85, "optB88-vdW": -1.12, "HSE06-D3(BJ)": -1.18, "ωB97M-V": -1.29, "spread": "0.44 eV (39%)"}, "vibrations": "calculated", "desorption": {"log10_prefactor_per_second_at_250_C": 19.0, "log10_rate_constant_per_second": {"r²SCAN+rVV10": [6.9, 9.2, 10.8], "rev-vdW-DF2": [10.3, 12.0, "at once"], "optB88-vdW": [7.1, 9.4, 10.9], "HSE06-D3(BJ)": [6.4, 8.8, 10.5], "ωB97M-V": [5.1, 7.8, 9.6], "spread": [5.2, 4.2, null]}}}, "fastest_reaction_by_r²SCAN+rVV10_at_250_C": {"equation": "O–H* + HfCpCl₃ → O–Hf(C₅H₅)Cl₂* + HCl", "doubts": ["Some of these results are doubtful; see the notes after them."], "sort": "exchange of its Cl with the face's O–H", "lengths_at_its_top_Å": {"O–H, parting": 1.41, "H–Cl, forming": 1.41, "Hf–O, forming": 2.04}, "barrier_eV": {"r²SCAN+rVV10": 0.72, "rev-vdW-DF2": 0.53, "optB88-vdW": 0.58, "HSE06-D3(BJ)": 0.67, "ωB97M-V": 0.94, "spread": "0.41 eV (57%)"}, "top_eV": {"r²SCAN+rVV10": -0.41, "rev-vdW-DF2": -0.32, "optB88-vdW": -0.54, "HSE06-D3(BJ)": -0.5, "ωB97M-V": -0.35, "spread": "0.22 eV (54%)"}, "desorption_barrier_of_the_by_product_eV": {"r²SCAN+rVV10": 0.35, "rev-vdW-DF2": 0.31, "optB88-vdW": 0.39, "HSE06-D3(BJ)": 0.37, "ωB97M-V": 0.34, "spread": "0.08 eV (23%)"}, "vibrations": "calculated", "log10_prefactor_per_second_at_250_C": 12.6, "notes_on_the_results": {"doubts": ["Another proposed path, which might be lower, came to nothing in DFT.", "A path with a saddle 0.38 eV lower was passed over, for its poorer product or its other stages."]}}, "log10_rate_of_the_fastest_reaction_per_site_per_second": {"r²SCAN+rVV10": [2.9, 1.9, 1.2], "rev-vdW-DF2": [1.9, 1.0, 0.5], "optB88-vdW": [4.0, 3.1, 2.3], "HSE06-D3(BJ)": [3.8, 2.7, 1.9], "ωB97M-V": [2.1, 1.3, 0.7], "spread": [2.1, 2.1, 1.8]}, "other_reactions": [{"equation": "O–H* + HfCpCl₃ → O–HfCl₃* + CpH", "r²SCAN+rVV10": {"top_eV": -0.02}, "notes_on_the_results": {"doubts": ["A neighbouring proton served, and at the path's end its group hasn't got the reacting group's own in return."]}}]}}, "comparison": {"about": "These are calculated steps on ideal slabs, and no forecast of whether or where a film grows, even where the methods agree. A rule that we built on such steps called 22 of 50 published cases of selective deposition rightly (44%), where always saying “no selectivity” gets 25. What follows comes from the same states as the rates above. The precursor's uptake is how often an empty site gains it for at least a second. Where the bound molecule stays that long, every collision is assumed to count, less any that a calculated saddle before that state turns back. Otherwise it's the collisions times the chance of its likeliest reaction that leaves its central atom there. It has a range where a product can fall back or carry that atom off, or where the whole molecule, if it ignored its neighbours, would fill most sites but leaves within a second, as the further step that uses that state up takes a second or no time. Where r²SCAN+rVV10 has a by-product leave within that second, its calculated exit is the further step, and gives no range.", "log10_of_the_precursor's_uptake_on_oxidised Mo_over_that_on_SiO₂": {"r²SCAN+rVV10": ["-1.2 to 0.9", "-0.3 to 0.9", 0.3], "rev-vdW-DF2": ["-0.7 to 0.6", 0.1, 0.4], "optB88-vdW": [-1.1, -0.6, 0.0], "HSE06-D3(BJ)": ["-3.2 to 0.3", "-2.1 to 0.8", "-1.3 to 0.9"], "spread": [2.5, 2.2, 1.7]}, "at_250_C": "By r²SCAN+rVV10, on oxidised Mo the precursor is taken up by reacting (O–H* + HfCpCl₃ → O–Hf(C₅H₅)Cl₂* + HCl), at about 10^2 s⁻¹, or at very roughly 10^3 s⁻¹ if the product of another path (HfCpCl₃ → Hf(C₅H₅)Cl₂* + Cl*), which can fall back, is used up at once. On SiO₂ the precursor is taken up by reacting (O–H* + HfCpCl₃ → O–Hf(C₅H₅)Cl₂* + HCl), at about 10^2 s⁻¹. On SiO₂ that reaction may have an easier way than the one that is given, so the rate may be too low. Its calculated uptake is within tenfold on the two by r²SCAN+rVV10, rev-vdW-DF2 and optB88-vdW, but left undecided between the two by HSE06-D3(BJ). It's over 1 s⁻¹ on both by all 4 methods."}, "run_times": {"about": "Measured hours of all the calculations that this pair draws on, most of which other records share. A card is a GPU.", "programs": ["dft", "dft", "PET-MAD-S 1.6.0", "simple-dftd3 1.7"], "r²SCAN+rVV10": {"core_hours": 482.02, "card_hours": 0.05}, "rev-vdW-DF2": {"core_hours": 12.96}, "optB88-vdW": {"core_hours": 10.65}, "HSE06-D3(BJ)": {"core_hours": 65.43, "card_hours": 0.01}, "ωB97M-V": {"core_hours": 73.14, "card_hours": 0.02}, "searches, and other runs": {"core_hours": 250.54, "card_hours": 0.17}}}